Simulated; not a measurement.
{"formula": "Cd2Sn2Sb3P", "space_group": "C2", "property": "a calculation that gave no result", "of": {"calculation": "an absorption spectrum with spin–orbit coupling", "settings": {"gap": "HSE06", "wavelength": 589, "thickness": 500}}, "method": {"name": "an absorption spectrum with spin–orbit coupling, for the crystal as relaxed in r²SCAN+rVV10", "program": "dft"}, "notes": ["The remaining notes are on the crystal's structure and ground state.", "The ground state's two gaps alone don't show whether spin–orbit coupling has inverted the bands."], "caution": "The crystal's structure or ground state is in some doubt; see the notes after the results.", "structure": {"cell": {"a": 13.969, "b": 6.405, "c": 6.342, "beta": 116.16}, "sites": [["Cd", "4c", 0.1146, 0, 0.8412], ["Sn", "4c", 0.121, 0.4641, 0.3846], ["Sb", "2a", 0, 0.7269, 0], ["Sb", "4c", 0.2497, 0.7255, 0.7581], ["P", "2b", 0, 0.2409, 0.5]], "relaxed_in": "r²SCAN+rVV10", "starting_structure": "a calculated one from the Open Quantum Materials Database"}, "ground_state": {"method": "r²SCAN+rVV10", "program": "dft", "energy_above_hull_meV_per_atom": 17, "magnetic_order": "none"}, "notes_on_the_results": {"notes": ["With spin–orbit coupling r²SCAN's bands have no gap, against 0.09 eV without it, and a metal's spectrum with the coupling hasn't been set up here.", "The remaining notes are on the crystal's structure and ground state.", "In r²SCAN+rVV10, a gap as narrow as this crystal's is often half the real one, or less."]}, "run_times": {"this_calculation": ["r²SCAN single point (8 atoms, 36 k-points): 6 s on 4 vCPUs (AMD EPYC).", "r²SCAN single point (8 atoms, 360 k-points): 10 s on 16 vCPUs (AMD EPYC).", "r²SCAN single point with band energies (8 atoms, 200 k-points, bands at 242 k-points): 26 s on 16 vCPUs (AMD EPYC).", "r²SCAN single point with band energies, 2 runs (8 atoms, 200 k-points, bands at 5 k-points): 20 to 21 s each on 4 vCPUs (AMD EPYC).", "r²SCAN+SOC single point with band energies (8 atoms, 135 k-points, with a search for the band edges over many further k-points): 3.6 min on 16 vCPUs (AMD EPYC).", "Together these used 71 vCPU-minutes."]}}